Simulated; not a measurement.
{"material": "amorphous SiO₂/largely crystalline HfO₂ with an oxide layer of 75% Sc and 25% Ti", "family": "dipole layers between amorphous silica and largely crystalline hafnia", "design": {"dopant": "Ti", "codopant": "Sc", "share": 75}, "added_cations_1e14_per_cm2": {"Sc": 5.44, "Ti": 1.81}, "method": "Learned potentials made this structure. NEP89 quenched the two films, and PET-MAD relaxed them, and then, with every mass set to 25 u, melted the middle of the stack at 5000 K, held it at 3200 K for 4.5 ps, cooled it to 1400 K in 9 ps and then to 100 K, and relaxed it. r²SCAN at 500 eV (PAW, Γ point, dipole correction) then relaxed it for up to 12 steps, towards 0.12 eV/Å. Atoms tagged 0 stayed where the potentials put them, and those tagged 2 moved as one body. The undoped stacks' and crystalline oxides' values were calculated beforehand in the DFT code, with the same PAW files. A threshold shift is the vacuum step of a blank, which is the same stack with a layer of HfO₂, less this stack's.", "check_against_measurements": "This method missed its check: for six elements, differences between mean shifts were 0.32 V off, where 0.25 was allowed and predicting no change gives 0.44. That supports a large change's direction, and not its size. The other quantities are unchecked. Measured with Sc alone, in other stacks: −0.05 V for a whole film of its oxide, with fixed charge taken out (Adachi et al., ECS Transactions 11(4), 157, 2007). Measured with Ti alone, in other stacks: about +0.25 V for 1 nm of its oxide (Maeng et al., Applied Physics Letters 96, 082905, 2010).", "limits": "There is no silicon channel, gate metal or fixed charge, and the layer was put at the interface by hand. The potentials have no explicit long-range electrostatics. PET-MAD's energies favour large dipoles more than r²SCAN's do, so it probably exaggerates differences between layers. The slab's free faces can set its gap. The melt's height is fixed by an assumed volume for each oxide, which the added thickness mostly repeats.", "note": "This is one small glass. Its step scatters from glass to glass by 0.6 to 1.2 V, depending on the layer, so only the mean of many is a prediction. A state's shares are as the DFT code divides it among the atoms, and another division would give other shares.", "zero_of_the_shifts": "The blank only adds HfO₂ to HfO₂, which should shift nothing, yet its vacuum step lies 0.26 ± 0.05 V from that of the stack with no layer, for an unknown cause. So the zero of these shifts is unsure by about that much, and those from the blank were mostly more negative than the measured ones. This layer's mean shift is negative from the blank and positive from the stack with no layer, so the calculation doesn't show which way it moves a threshold.", "threshold_shift_of_all_cells_V": {"mean": -0.134, "standard_error": 0.06, "cells": 128, "mean_from_the_stack_with_no_layer": 0.131}, "r2SCAN": {"vacuum_step_hafnia_less_silica_eV": -1.899, "slab_gap_eV": 2.894, "highest_filled_state_shares": {"Si": 0.04, "O": 0.95, "Hf": 0.0, "Sc": 0.01, "Ti": 0.0}, "lowest_empty_state_shares": {"Si": 0.02, "O": 0.2, "Hf": 0.0, "Sc": 0.01, "Ti": 0.77}, "threshold_shift_V": 0.206, "largest_force_left_eV_per_angstrom": 0.086, "dopants": {"Sc": {"effective_coordination_number": 4.95, "oxygen_bond_angstrom": 2.074, "share_of_its_oxygens_on_Si": 0.32, "share_of_its_oxygens_on_Hf": 0.72}, "Ti": {"effective_coordination_number": 4.27, "oxygen_bond_angstrom": 1.867, "share_of_its_oxygens_on_Si": 0.78, "share_of_its_oxygens_on_Hf": 0.33}}, "Si_O_Si_bridges": 41, "oxygens_on_one_Si": 14, "O_O_bonds": 0}, "structure_from_the_learned_potentials": {"cell_angstrom": [10.5, 10.5, 29.0], "elements": "Si O O O O O Si O O O O O Si Si O Si O O O Si O O O Si O Si Si Si O O Si Si O Si Si Si O O O Si Si O Si O O Si O O O O O Si O Si O O O O Si O Si O Si O O O O O O O O O O O O O O O Hf Hf O O O O O Hf Hf Hf Hf O O O O O O O Hf O Hf Hf O Hf O Hf Hf O O O O O Hf O O O O O O Hf O O O Hf O O Hf Hf O Hf O O Hf O Hf Hf O Hf O O O O O O Hf Hf O O Sc Sc Sc O O O O O Ti Ti O O Sc O O Sc O Sc O", "tags": "110111110011111110000100100001110110001000001000001010101010001011100111111222121221212111212211212222212221112112122112121111122212212211122211111111111111111111111", "positions_angstrom": [[0.118, 2.382, 11.772], [2.109, 5.55, 13.336], [5.498, 1.942, 7.911], [5.127, 8.159, 12.133], [7.429, 7.874, 13.52], [3.565, 7.883, 10.075], [2.485, 6.812, 9.54], [3.145, 6.004, 16.02], [8.62, 5.064, 6.812], [3.021, 6.167, 8.118], [2.777, 0.326, 12.255], [9.087, 7.815, 11.213], [4.885, 8.638, 10.609], [5.434, 1.474, 14.087], [3.932, 4.333, 11.922], [8.45, 4.195, 12.75], [6.809, 6.443, 11.378], [2.45, 4.68, 5.909], [6.457, 4.384, 8.14], [3.416, 8.642, 6.373], [3.221, 0.674, 7.551], [8.328, 5.927, 9.306], [1.993, 8.897, 7.168], [6.089, 3.212, 7.089], [0.44, 1.189, 12.78], [8.752, 9.887, 7.434], [2.376, 6.126, 6.603], [6.188, 8.374, 7.924], [5.011, 3.895, 6.086], [3.7, 1.81, 10.063], [2.349, 4.747, 11.918], [4.003, 0.94, 11.42], [9.232, 0.253, 6.134], [8.368, 6.448, 10.842], [2.484, 5.035, 14.83], [0.744, 7.982, 7.695], [3.233, 3.182, 7.904], [9.786, 8.64, 7.606], [1.09, 7.576, 9.221], [7.53, 5.58, 7.928], [8.826, 3.444, 6.713], [0.48, 1.343, 7.752], [0.002, 1.269, 6.192], [3.533, 9.895, 5.342], [2.14, 5.703, 10.65], [3.462, 3.5, 6.305], [7.404, 2.807, 6.241], [4.726, 8.61, 7.306], [8.807, 0.345, 8.753], [3.287, 2.171, 5.398], [9.269, 5.753, 17.034], [3.953, 1.818, 8.453], [6.535, 0.354, 14.018], [2.821, 0.724, 5.945], [1.311, 3.5, 11.853], [9.991, 2.781, 5.785], [4.832, 1.791, 12.566], [9.069, 2.975, 8.255], [6.234, 7.143, 12.706], [6.768, 6.92, 7.505], [9.789, 1.638, 8.812], [0.836, 6.633, 6.765], [1.431, 10.467, 13.111], [7.237, 9.408, 7.26], [4.817, 10.235, 10.746], [10.457, 1.873, 10.248], [9.104, 5.345, 11.812], [3.229, 7.18, 5.692], [1.272, 0.677, 5.431], [10.261, 6.929, 14.594], [6.05, 2.953, 14.476], [6.083, 8.434, 9.532], [1.338, 6.654, 18.653], [9.307, 5.355, 19.909], [8.871, 1.792, 20.044], [10.029, 5.347, 23.609], [1.972, 5.353, 23.648], [7.54, 3.605, 21.84], [2.228, 1.872, 18.391], [0.824, 0.098, 23.228], [6.723, 8.215, 16.469], [10.066, 3.597, 21.651], [1.973, 8.846, 23.648], [6.168, 8.902, 19.672], [4.774, 5.359, 23.59], [10.213, 0.087, 19.482], [3.404, 8.852, 22.113], [10.095, 3.51, 19.53], [2.626, 5.316, 18.034], [3.709, 8.873, 20.033], [4.775, 1.858, 23.591], [8.795, 0.218, 17.928], [10.066, 7.099, 21.652], [4.815, 7.104, 21.631], [0.884, 1.76, 19.845], [6.121, 1.777, 19.934], [8.657, 5.355, 22.136], [4.278, 7.109, 17.975], [8.657, 1.855, 22.135], [0.824, 7.1, 23.23], [7.542, 7.107, 21.84], [6.065, 0.107, 23.223], [4.774, 8.856, 23.587], [0.177, 9.616, 16.27], [0.826, 3.598, 23.23], [2.286, 0.099, 21.83], [4.814, 3.602, 21.635], [3.434, 0.129, 17.971], [8.842, 8.936, 19.982], [3.638, 5.237, 19.819], [6.067, 3.606, 23.223], [7.449, 6.995, 18.728], [6.854, 4.083, 12.403], [7.214, 5.357, 23.653], [3.578, 1.856, 19.938], [2.289, 3.602, 21.833], [10.029, 8.855, 23.607], [7.574, 8.982, 18.155], [6.234, 5.067, 19.606], [1.976, 1.848, 23.648], [9.272, 9.54, 14.816], [6.067, 7.106, 23.22], [6.007, 5.274, 16.453], [9.167, 2.846, 12.278], [5.493, 6.977, 19.636], [5.055, 7.022, 15.984], [6.226, 3.127, 17.787], [3.406, 1.851, 22.116], [7.217, 1.858, 23.658], [7.538, 0.108, 21.841], [5.008, 3.484, 19.507], [7.214, 8.858, 23.654], [3.405, 5.354, 22.115], [4.913, 0.043, 19.48], [2.286, 7.102, 21.828], [8.656, 8.857, 22.134], [0.847, 8.949, 19.619], [1.267, 3.832, 18.43], [3.662, 3.42, 17.76], [4.813, 0.105, 21.634], [10.034, 1.849, 23.604], [10.065, 0.095, 21.649], [9.943, 7.255, 19.271], [7.521, 1.737, 18.472], [4.376, 1.306, 15.326], [0.799, 0.605, 17.576], [3.353, 10.084, 15.83], [7.555, 5.08, 17.865], [5.064, 3.436, 16.166], [0.836, 9.064, 12.684], [1.917, 8.736, 16.642], [3.757, 4.028, 14.627], [8.755, 4.503, 14.315], [8.765, 3.332, 18.056], [9.942, 5.422, 15.406], [5.242, 4.243, 13.168], [9.639, 8.384, 17.558], [6.277, 0.16, 17.897], [7.293, 9.315, 14.842], [5.47, 6.11, 13.773], [4.497, 8.703, 15.128], [2.438, 8.502, 18.553], [1.644, 10.474, 14.752], [9.69, 8.142, 13.089], [1.152, 4.547, 15.608]]}, "structure_after_r2SCAN": {"cell_angstrom": [10.5, 10.5, 29.0], "elements": "Si O O O O O Si O O O O O Si Si O Si O O O Si O O O Si O Si Si Si O O Si Si O Si Si Si O O O Si Si O Si O O Si O O O O O Si O Si O O O O Si O Si O Si O O O O O O O O O O O O O O O Hf Hf O O O O O Hf Hf Hf Hf O O O O O O O Hf O Hf Hf O Hf O Hf Hf O O O O O Hf O O O O O O Hf O O O Hf O O Hf Hf O Hf O O Hf O Hf Hf O Hf O O O O O O Hf Hf O O Sc Sc Sc O O O O O Ti Ti O O Sc O O Sc O Sc O", "tags": "110111110011111110000100100001110110001000001000001010101010001011100111111222121221212111212211212222212221112112122112121111122212212211122211111111111111111111111", "positions_angstrom": [[0.295, 2.323, 11.738], [2.314, 5.352, 13.191], [5.498, 1.942, 7.911], [5.101, 8.002, 12.102], [7.398, 7.534, 13.434], [3.538, 7.869, 10.062], [2.474, 6.794, 9.521], [3.373, 5.493, 15.852], [8.62, 5.064, 6.812], [3.021, 6.167, 8.118], [2.765, 0.106, 12.113], [8.846, 7.938, 11.073], [4.895, 8.546, 10.59], [5.539, 1.14, 13.849], [4.139, 4.222, 11.662], [8.618, 4.3, 12.752], [6.716, 6.269, 11.232], [2.45, 4.68, 5.909], [6.457, 4.384, 8.14], [3.416, 8.642, 6.373], [3.221, 0.674, 7.551], [8.382, 5.874, 9.287], [1.993, 8.897, 7.168], [6.089, 3.212, 7.089], [0.508, 1.096, 12.744], [8.752, 9.887, 7.434], [2.376, 6.126, 6.603], [6.188, 8.374, 7.924], [5.011, 3.895, 6.086], [3.655, 1.732, 10.034], [2.553, 4.598, 11.747], [3.969, 0.801, 11.32], [9.232, 0.253, 6.134], [8.273, 6.496, 10.763], [2.662, 4.669, 14.616], [0.744, 7.982, 7.695], [3.233, 3.182, 7.904], [9.786, 8.64, 7.606], [1.073, 7.552, 9.224], [7.53, 5.58, 7.928], [8.826, 3.444, 6.713], [0.48, 1.343, 7.752], [0.002, 1.269, 6.192], [3.533, 9.895, 5.342], [2.183, 5.623, 10.583], [3.462, 3.5, 6.305], [7.404, 2.807, 6.241], [4.726, 8.61, 7.306], [8.807, 0.345, 8.753], [3.287, 2.171, 5.398], [9.583, 5.336, 17.054], [3.953, 1.818, 8.453], [6.564, -0.022, 13.619], [2.821, 0.724, 5.945], [1.611, 3.284, 11.712], [9.991, 2.781, 5.785], [4.829, 1.666, 12.428], [9.069, 2.975, 8.255], [6.16, 6.9, 12.608], [6.768, 6.92, 7.505], [9.789, 1.638, 8.812], [0.836, 6.633, 6.765], [1.401, 10.262, 12.953], [7.237, 9.408, 7.26], [4.861, 10.143, 10.69], [10.456, 1.828, 10.25], [9.128, 5.622, 11.921], [3.229, 7.18, 5.692], [1.272, 0.677, 5.431], [10.541, 6.956, 14.747], [6.218, 2.58, 14.255], [6.1, 8.345, 9.531], [1.498, 6.063, 18.347], [9.424, 4.698, 19.656], [9.009, 1.186, 19.745], [10.177, 4.704, 23.311], [2.12, 4.709, 23.35], [7.688, 2.961, 21.542], [2.34, 1.24, 18.106], [0.972, -0.546, 22.931], [6.996, 7.581, 16.251], [10.215, 2.953, 21.354], [2.122, 8.203, 23.35], [6.354, 8.339, 19.411], [4.922, 4.715, 23.292], [10.382, -0.588, 19.158], [3.553, 8.208, 21.816], [10.236, 2.874, 19.241], [2.771, 4.706, 17.8], [3.872, 8.268, 19.729], [4.924, 1.215, 23.294], [8.924, -0.349, 17.676], [10.214, 6.455, 21.354], [4.963, 6.46, 21.334], [1.02, 1.124, 19.553], [6.259, 1.161, 19.626], [8.805, 4.711, 21.838], [4.483, 6.567, 17.754], [8.805, 1.211, 21.838], [0.973, 6.456, 22.933], [7.69, 6.463, 21.543], [6.213, -0.537, 22.926], [4.922, 8.213, 23.29], [0.313, 8.878, 15.854], [0.974, 2.955, 22.933], [2.434, -0.545, 21.532], [4.962, 2.958, 21.337], [3.614, -0.462, 17.665], [9.009, 8.302, 19.707], [3.76, 4.592, 19.56], [6.215, 2.962, 22.925], [7.633, 6.4, 18.506], [7.071, 3.992, 12.36], [7.362, 4.713, 23.355], [3.715, 1.23, 19.637], [2.437, 2.958, 21.535], [10.178, 8.212, 23.31], [7.764, 8.407, 17.91], [6.37, 4.462, 19.321], [2.124, 1.205, 23.35], [9.193, 9.197, 14.64], [6.215, 6.463, 22.922], [6.199, 4.78, 16.231], [9.502, 3.065, 12.3], [5.692, 6.413, 19.383], [5.281, 6.533, 15.797], [6.365, 2.57, 17.501], [3.554, 1.208, 21.818], [7.365, 1.214, 23.36], [7.687, -0.535, 21.544], [5.142, 2.87, 19.223], [7.362, 8.214, 23.356], [3.553, 4.71, 21.818], [5.068, -0.565, 19.175], [2.434, 6.458, 21.531], [8.805, 8.214, 21.836], [1.033, 8.303, 19.388], [1.404, 3.211, 18.143], [3.797, 2.831, 17.484], [4.961, -0.539, 21.337], [10.182, 1.205, 23.306], [10.213, -0.548, 21.351], [10.096, 6.597, 18.976], [7.669, 1.152, 18.179], [4.515, 0.906, 15.098], [0.99, -0.129, 17.328], [3.499, 9.596, 15.57], [7.714, 4.5, 17.656], [5.189, 2.979, 15.938], [0.686, 8.925, 12.481], [2.187, 8.156, 16.274], [3.864, 3.599, 14.331], [8.878, 4.603, 14.325], [8.911, 2.755, 17.75], [10.195, 5.313, 15.384], [5.367, 3.897, 12.958], [9.853, 7.892, 17.353], [6.427, -0.444, 17.557], [7.159, 9.001, 14.735], [5.451, 5.793, 13.635], [4.906, 8.357, 15.009], [2.584, 7.946, 18.233], [1.732, 10.078, 14.551], [9.587, 7.914, 12.929], [1.282, 4.244, 15.357]]}, "run_times": ["melt and quench of 2 cells with the learned potential PET-MAD, 64 runs (165 atoms): 2,443 to 5,454 s each on 4 vCPUs (AMD EPYC, Intel Xeon).", "r²SCAN relaxation, 128 runs (165 atoms): 82 to 1,142 s each on 16 vCPUs (AMD EPYC, Intel Xeon).", "HSE06 single point, 4 runs (165 atoms): 401 to 666 s each on 16 vCPUs (AMD EPYC)."]}